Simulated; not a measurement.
{"formula": "La4Cd3In", "space_group": "R-3m", "property": "electric field gradients and quadrupole couplings", "method": {"name": "r²SCAN", "program": "dft", "known_error": "In our tests on 74 crystals, none a known magnet or with a U, 83 quadrupole couplings lay typically 10% from the measured ones, but small ones can be far off, and in four salts with nearly degenerate d orbitals Fe's Mössbauer splittings were mostly 1.6 to 3 times too large."}, "notes": ["The gradients are for atoms at rest. Vzz is the tensor's principal value of largest size. A coupling is the size of eQVzz/h, for the isotope's tabulated quadrupole moment Q (Stone, IAEA, INDC(NDS)-0833, 2021). A site's number counts its element's sites in the structure's order.", "Spin–orbit coupling is left out, which can move the gradients at and beside In. In our tests it moved some heavy elements' by next to nothing, and Bi's in Bi₂Se₃ by over half.", "The gradients are those of the magnetic state, whose order, uneven filling of the orbitals or slight distortion can give a site a gradient or an asymmetry that the structure's symmetry forbids. Where it makes a site's atoms differ, the largest is given. An NQR line leaves out the hyperfine field of that order, which would split it."], "caution": "The crystal's structure or ground state is in some doubt; see the notes after the results.", "structure": {"cell": {"a": 5.574, "c": 27.315}, "sites": [["La", "6c", 0, 0, 0.1246], ["La", "6c", 0, 0, 0.3746], ["Cd", "3a", 0, 0, 0], ["Cd", "6c", 0, 0, 0.251], ["In", "3b", 0, 0, 0.5]], "relaxed_in": "r²SCAN", "starting_structure": "a calculated one from the Alexandria database"}, "values": {"sites": {"La1": {"Vzz_1e21_V_per_m2": 0.83, "asymmetry": 0.0, "isotope": "139La", "quadrupole_coupling_size_MHz": 4.16, "highest_NQR_line_MHz": 0.891}, "La2": {"Vzz_1e21_V_per_m2": -0.99, "asymmetry": 0.0, "isotope": "139La", "quadrupole_coupling_size_MHz": 4.95, "highest_NQR_line_MHz": 1.06}, "Cd1": {"Vzz_1e21_V_per_m2": 0.63, "asymmetry": 0.0}, "Cd2": {"Vzz_1e21_V_per_m2": 0.19, "asymmetry": 0.0}, "In": {"Vzz_1e21_V_per_m2": -0.66, "asymmetry": 0.0, "Vzz_axis": "along c (towards a neighbouring La)", "isotope": "115In", "quadrupole_coupling_size_MHz": 12.3, "highest_NQR_line_MHz": 2.04}}}, "ground_state": {"method": "r²SCAN", "program": "dft", "energy_above_hull_meV_per_atom": 5, "magnetic_order": "ferromagnetic", "kind_of_order_is_decided_in_this_method": false}, "notes_on_the_results": {"notes": ["By Löwdin's projections, In's p orbital along the axis of Vzz holds 0.87 electrons, and the two across it 0.85 each on average. These counts move charge from anions to cations, so they compare only between sites with like neighbours, and to about 0.03 electron. In our tests an imbalance of under 0.2 electron followed the gradient poorly.", "At La1, La2, Cd1 and Cd2, a coarser mesh of k-points may change the gradient by up to a quarter, or by 0.04 × 10²¹ V/m² where it is small.", "The remaining notes are on the crystal's structure and ground state.", "DFT often gives a metal weak moments that the real one lacks, so this one's may not be real."]}, "run_times": {"this_property": ["r²SCAN single point with electric field gradients, 2 runs (8 atoms, spin-polarised): 37 s (864 k-points) and 81 s (1,728 k-points) on 16 vCPUs (Intel Xeon).", "r²SCAN single point (8 atoms, 392 k-points, spin-polarised): 32 s on 16 vCPUs (Intel Xeon).", "Together these used 40 vCPU-minutes."]}}